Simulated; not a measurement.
{"formula": "BaZrGe3O9", "space_group": "P-6c2", "property": "infrared spectrum", "method": {"name": "r²SCAN, from the harmonic vibrations at Γ and the Born charges", "program": "dft", "known_error": "In our tests of r²SCAN on 200 measured infrared and Raman lines of 41 crystals, half of the frequencies were within 1.6% and nine in ten within 7%, soft ones worst, but no intensity was compared with a measurement."}, "notes": ["By symmetry, the optical modes are 7A1′ + 12E″, seen in Raman spectra alone; 6A2″, seen in infrared spectra alone; 15E′, seen in both Raman and infrared spectra; and 5A1″ + 9A2′, seen in neither.", "Only a few kinds of bond are examined in naming a mode's motion, so it may also stretch others.", "The lines are at their harmonic, transverse frequencies. Stability away from Γ wasn't calculated. Intensities are areas, averaged over directions and for a mole of the formula as it's written. A relative one has the largest as 100, and is null where symmetry forbids the line. Brackets give the direction of the field that is absorbed. Only the main shares of the kinetic energy are given.", "The remaining notes are on the crystal's structure and ground state.", "The gap in r²SCAN is typically 20 to 30% too narrow, by our tests."], "caution": "Some of these results are doubtful; see the notes after them.", "structure": {"cell": {"a": 6.947, "c": 10.492}, "sites": [["Ba", "2a", 0, 0, 0], ["Zr", "2c", "1/3", "2/3", 0], ["Ge", "6k", 0.4386, 0.0428, 0.25], ["O", "6k", 0.4021, 0.2772, 0.25], ["O", "12l", 0.0979, 0.4059, 0.1118]], "relaxed_in": "r²SCAN", "starting_structure": "a calculated one from the Open Quantum Materials Database"}, "values": {"infrared_active_lines": 21, "strongest_line_cm-1": 740, "its_intensity_km_per_mol": 2912, "total_intensity_km_per_mol": 10762, "highest_polar_longitudinal_frequency_cm-1": 915, "lines": [{"frequency_cm-1": 55, "symmetry": "A2′", "relative_intensity": null, "raman_active": false, "kinetic_energy": "Ba 82%"}, {"frequency_cm-1": 56, "symmetry": "A2″ (∥ c)", "relative_intensity": 2, "raman_active": false, "kinetic_energy": "Ba 75%"}, {"frequency_cm-1": 64, "symmetry": "E″", "relative_intensity": null, "raman_active": true, "kinetic_energy": "Ba 82%"}, {"frequency_cm-1": 94, "symmetry": "E′ (⊥ c)", "relative_intensity": 6, "raman_active": true, "kinetic_energy": "Ba 74%, Ge 16%"}, {"frequency_cm-1": 103, "symmetry": "E″", "relative_intensity": null, "raman_active": true, "kinetic_energy": "O 87%", "motion": "bends Ge₃O₉ groups"}, {"frequency_cm-1": 108, "symmetry": "E′ (⊥ c)", "relative_intensity": 1, "raman_active": true, "kinetic_energy": "Ge 65%, O 34%", "motion": "shifts Ge₃O₉ groups"}, {"frequency_cm-1": 108, "symmetry": "E″", "relative_intensity": null, "raman_active": true, "kinetic_energy": "O 66%, Ge 27%", "motion": "turns Ge₃O₉ groups"}, {"frequency_cm-1": 130, "symmetry": "E″", "relative_intensity": null, "raman_active": true, "kinetic_energy": "Ge 46%, Zr 31%, O 22%"}, {"frequency_cm-1": 136, "symmetry": "A2′", "relative_intensity": null, "raman_active": false, "kinetic_energy": "Ge 54%, O 24%, Ba 17%", "motion": "turns Ge₃O₉ groups"}, {"frequency_cm-1": 139, "symmetry": "A1″", "relative_intensity": null, "raman_active": false, "kinetic_energy": "O 65%, Ge 35%"}, {"frequency_cm-1": 139, "symmetry": "A2″ (∥ c)", "relative_intensity": 0, "raman_active": false, "kinetic_energy": "O 89%", "motion": "bends Ge₃O₉ groups"}, {"frequency_cm-1": 154, "symmetry": "E″", "relative_intensity": null, "raman_active": true, "kinetic_energy": "O 90%", "motion": "bends Ge₃O₉ groups"}, {"frequency_cm-1": 162, "symmetry": "A1′", "relative_intensity": null, "raman_active": true, "kinetic_energy": "Ge 84%, O 16%", "motion": "turns Ge₃O₉ groups"}, {"frequency_cm-1": 171, "symmetry": "E″", "relative_intensity": null, "raman_active": true, "kinetic_energy": "O 61%, Zr 22%"}, {"frequency_cm-1": 175, "symmetry": "E′ (⊥ c)", "relative_intensity": 2, "raman_active": true, "kinetic_energy": "Ge 42%, O 31%, Zr 27%", "motion": "bends Ge₃O₉ groups"}, {"frequency_cm-1": 201, "symmetry": "E′ (⊥ c)", "relative_intensity": 2, "raman_active": true, "kinetic_energy": "Ge 57%, O 42%", "motion": "bends Ge₃O₉ groups"}, {"frequency_cm-1": 212, "symmetry": "A1″", "relative_intensity": null, "raman_active": false, "kinetic_energy": "O 74%, Ge 26%", "motion": "bends Ge₃O₉ groups"}, {"frequency_cm-1": 221, "symmetry": "A2′", "relative_intensity": null, "raman_active": false, "kinetic_energy": "O 57%, Zr 27%, Ge 17%", "motion": "bends Ge₃O₉ groups"}, {"frequency_cm-1": 232, "symmetry": "E′ (⊥ c)", "relative_intensity": 2, "raman_active": true, "kinetic_energy": "Ge 39%, O 35%, Zr 25%", "motion": "bends Ge₃O₉ groups"}, {"frequency_cm-1": 235, "symmetry": "A2′", "relative_intensity": null, "raman_active": false, "kinetic_energy": "Zr 39%, Ge 35%, O 26%"}, {"frequency_cm-1": 236, "symmetry": "A2″ (∥ c)", "relative_intensity": 31, "raman_active": false, "kinetic_energy": "O 52%, Zr 48%"}, {"frequency_cm-1": 245, "symmetry": "A1′", "relative_intensity": null, "raman_active": true, "kinetic_energy": "O 71%, Ge 29%", "motion": "bends Ge₃O₉ groups"}, {"frequency_cm-1": 272, "symmetry": "E′ (⊥ c)", "relative_intensity": 14, "raman_active": true, "kinetic_energy": "O 83%, Ge 16%", "motion": "bends Ge₃O₉ groups"}, {"frequency_cm-1": 275, "symmetry": "E″", "relative_intensity": null, "raman_active": true, "kinetic_energy": "O 69%, Ge 28%", "motion": "bends Ge₃O₉ groups"}, {"frequency_cm-1": 292, "symmetry": "A2″ (∥ c)", "relative_intensity": 1, "raman_active": false, "kinetic_energy": "O 77%", "motion": "bends Ge₃O₉ groups"}, {"frequency_cm-1": 303, "symmetry": "E′ (⊥ c)", "relative_intensity": 32, "raman_active": true, "kinetic_energy": "O 80%", "motion": "bends Ge₃O₉ groups"}, {"frequency_cm-1": 320, "symmetry": "E″", "relative_intensity": null, "raman_active": true, "kinetic_energy": "O 84%", "motion": "bends Ge₃O₉ groups"}, {"frequency_cm-1": 340, "symmetry": "A1″", "relative_intensity": null, "raman_active": false, "kinetic_energy": "O 91%", "motion": "bends Ge₃O₉ groups"}, {"frequency_cm-1": 372, "symmetry": "E′ (⊥ c)", "relative_intensity": 8, "raman_active": true, "kinetic_energy": "O 93%", "motion": "bends Ge₃O₉ groups"}, {"frequency_cm-1": 376, "symmetry": "A1′", "relative_intensity": null, "raman_active": true, "kinetic_energy": "Ge 58%, O 42%", "motion": "bends Ge₃O₉ groups"}, {"frequency_cm-1": 379, "symmetry": "A2′", "relative_intensity": null, "raman_active": false, "kinetic_energy": "O 70%, Ge 26%", "motion": "bends Ge₃O₉ groups"}, {"frequency_cm-1": 388, "symmetry": "E′ (⊥ c)", "relative_intensity": 24, "raman_active": true, "kinetic_energy": "O 78%, Zr 16%", "motion": "bends Ge₃O₉ groups"}, {"frequency_cm-1": 398, "symmetry": "E″", "relative_intensity": null, "raman_active": true, "kinetic_energy": "O 80%, Ge 20%", "motion": "bends Ge₃O₉ groups"}, {"frequency_cm-1": 409, "symmetry": "E″", "relative_intensity": null, "raman_active": true, "kinetic_energy": "O 61%, Zr 20%, Ge 19%", "motion": "bends Ge₃O₉ groups"}, {"frequency_cm-1": 413, "symmetry": "A2′", "relative_intensity": null, "raman_active": false, "kinetic_energy": "O 46%, Ge 35%, Zr 19%", "motion": "bends Ge₃O₉ groups"}, {"frequency_cm-1": 423, "symmetry": "A2″ (∥ c)", "relative_intensity": 0, "raman_active": false, "kinetic_energy": "O 65%, Ge 21%", "motion": "bends Ge₃O₉ groups"}, {"frequency_cm-1": 466, "symmetry": "A1′", "relative_intensity": null, "raman_active": true, "kinetic_energy": "O 91%", "motion": "bends Ge₃O₉ groups"}, {"frequency_cm-1": 480, "symmetry": "A1″", "relative_intensity": null, "raman_active": false, "kinetic_energy": "O 84%, Ge 16%", "motion": "bends Ge₃O₉ groups"}, {"frequency_cm-1": 505, "symmetry": "A2′", "relative_intensity": null, "raman_active": false, "kinetic_energy": "O 93%", "motion": "stretches Ge–O symmetrically"}, {"frequency_cm-1": 506, "symmetry": "A1′", "relative_intensity": null, "raman_active": true, "kinetic_energy": "O 95%", "motion": "stretches Ge–O symmetrically"}, {"frequency_cm-1": 539, "symmetry": "E′ (⊥ c)", "relative_intensity": 6, "raman_active": true, "kinetic_energy": "O 60%, Ge 40%", "motion": "stretches Ge–O"}, {"frequency_cm-1": 541, "symmetry": "E′ (⊥ c)", "relative_intensity": 29, "raman_active": true, "kinetic_energy": "O 59%, Ge 39%", "motion": "stretches Ge–O"}, {"frequency_cm-1": 740, "symmetry": "A2″ (∥ c)", "relative_intensity": 100, "raman_active": false, "kinetic_energy": "O 81%, Ge 19%", "motion": "stretches Ge–O antisymmetrically"}, {"frequency_cm-1": 760, "symmetry": "E′ (⊥ c)", "relative_intensity": 93, "raman_active": true, "kinetic_energy": "O 89%", "motion": "stretches Ge–O"}, {"frequency_cm-1": 765, "symmetry": "E″", "relative_intensity": null, "raman_active": true, "kinetic_energy": "O 84%, Ge 16%", "motion": "stretches Ge–O antisymmetrically"}, {"frequency_cm-1": 778, "symmetry": "E′ (⊥ c)", "relative_intensity": 0, "raman_active": true, "kinetic_energy": "O 89%", "motion": "stretches Ge–O"}, {"frequency_cm-1": 788, "symmetry": "E″", "relative_intensity": null, "raman_active": true, "kinetic_energy": "O 86%", "motion": "stretches Ge–O antisymmetrically"}, {"frequency_cm-1": 819, "symmetry": "A2′", "relative_intensity": null, "raman_active": false, "kinetic_energy": "O 91%", "motion": "stretches Ge–O antisymmetrically"}, {"frequency_cm-1": 822, "symmetry": "A1′", "relative_intensity": null, "raman_active": true, "kinetic_energy": "O 91%", "motion": "stretches Ge–O antisymmetrically"}, {"frequency_cm-1": 856, "symmetry": "A2′", "relative_intensity": null, "raman_active": false, "kinetic_energy": "O 91%", "motion": "stretches Ge–O"}, {"frequency_cm-1": 894, "symmetry": "E′ (⊥ c)", "relative_intensity": 12, "raman_active": true, "kinetic_energy": "O 97%", "motion": "stretches Ge–O"}, {"frequency_cm-1": 896, "symmetry": "E′ (⊥ c)", "relative_intensity": 2, "raman_active": true, "kinetic_energy": "O 96%", "motion": "stretches Ge–O"}, {"frequency_cm-1": 896, "symmetry": "A1′", "relative_intensity": null, "raman_active": true, "kinetic_energy": "O 94%", "motion": "stretches Ge–O"}, {"frequency_cm-1": 922, "symmetry": "A1″", "relative_intensity": null, "raman_active": false, "kinetic_energy": "O 86%", "motion": "stretches Ge–O antisymmetrically"}]}, "ground_state": {"method": "r²SCAN", "program": "dft", "energy_above_hull_meV_per_atom": 12, "magnetic_order": "none"}, "notes_on_the_results": {"notes": ["The second strongest line, at 760 cm⁻¹, is 93% as strong as the strongest, so a small error could make them change places.", "The Born charges, as means over directions and each element's atoms, are 2.73 for Ba, 5.28 for Zr, 3.43 for Ge and −2.03 for O. A line's dipole needn't follow from the mean Born charges, since their principal values run from −3.46 to −1.13 for O."]}, "run_times": {"this_property": ["r²SCAN DFPT Γ-point phonons, permittivity and Born charges with their ground state (28 atoms, 48 k-points, further k-points of its own for the field's response): 2.9 min on 16 vCPUs (Intel Xeon)."]}}